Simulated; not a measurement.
{"material": "amorphous TeO₂", "defect": "interstitial Cu", "method": "These results are calculated by density functional theory, in the hybrid HSE06 unless a key names another functional. The film is modelled by 6 periodic cells, with no surface, which were chosen from 8 for a low energy and a wide gap. First the learned potential PET-MAD-S 1.6 quenched them from the melt at about 50 K/ps, with springs to keep hot anions from pairing. r²SCAN then aged each by keeping whichever of over 100 local disturbances lowered it, and r²SCAN+rVV10 relaxed it to zero stress. Plain r²SCAN then relaxed its atoms once more. Each site is a random hollow of a cell. The film only relaxes about the defect, and isn't melted or annealed with it, so an impurity that was there during growth may be bonded otherwise. The search can move the defect by a bond or more, and to another place at each charge. Our plane-wave PAW DFT code relaxed each charge at fixed volume and spin, first in r²SCAN (500 eV) from distorted starts and from the neighbouring charges' structures, and then in HSE06 (450 eV) from the best of those, at Γ. Spin–orbit coupling and zero-point motion are left out. Charged cells have Kumagai and Oba's correction, and vertical levels that of Gake et al., both in our own code, with the film's dielectric constants from perturbation theory in r²SCAN, at Γ in one to three of its cells.", "known_error": "In our tests, mostly on vacancies, H and main-group guests in oxides and nitrides, a site's thermodynamic level in HSE06 moved by 0.05 eV in VASP at the same structures (root mean square), by 0.2 in a cell four times as large, and by 0.2 with 60% more starts, which moved a mean of six sites by 0.1. Most hardly moved, and a few by 1 eV or more. Those starts moved HSE06's vertical levels by 0.4 eV, and formation energies in both HSE06 and r²SCAN by 0.2, apart from two sites in Si₃N₄. Where we compared them, HSE06's gaps of such cells lay from about 1.5 eV under measured ones (SiO₂ and AlN) to about 1 over (Nb₂O₅), so whether a level near an edge is in a real film's gap isn't settled.", "check_against_measurements": "In HSE06, eleven vertical levels in amorphous oxides were 0.9 eV from measured absorption, photoemission and detrapping energies (root mean square), which misses our bar of 0.6, though an absorption also has the attraction that these leave out. The error in a change was 1.2 eV, against 2.1 for predicting none. HSE06's thermodynamic levels in two silicate glasses failed against redox potentials in melts: under 80% of pairs were in order, and changes were worse than predicting none. A melt compensates each charge and these cells don't, and the errors follow the defect's charge, by about 1 eV for each unit.", "definitions": "A level is the Fermi level at which two relaxed charges are equal in energy, whatever barrier lies between them. A vertical level keeps the atoms of its first charge, and has no attraction between electron and hole. Each method's edges are its own highest filled and lowest empty levels of the same cell with nothing added. They can be tail states, and they and the film's own traps can lie on the miscoordinated atoms that a fast quench leaves. U is the level at which a charge gains an electron less that at which it loses one. It is given only at sites where every carrier is on or beside the defect, and the spin on the Cu changes in both steps with no bond between anions made or broken, so its mean needn't be the difference of the mean levels. A carrier counts as spread if under about half of it lies in a sphere of 15 atoms' volume. So small a cell can't hold a shallow, hydrogen-like state. A state with no unpaired electron is spin-restricted. Each method has its own state of each charge, which is the lowest that it found, except that one with a spread carrier has to be 0.7 eV lower to count, and one with a carrier trapped elsewhere 0.5 eV. Charges that weren't tried can be lower, as the film itself can trap further carriers. A bond is any contact within 0.45 Å of the covalent radii's sum that no third atom bridges at over 80°. Formation energies have the Fermi level at the method's own valence edge, and exchange atoms with fcc Cu. They leave out what the glass itself gained, where undoing the defect shows a gain. If the Cu held all the change, its formal valence would be the charge.", "charges_tried": ["+3", "+2", "+1", "0", "−1"], "sites": 6, "levels": [{"charges": "+3/+2", "above_valence_edge_in_hse06_ev": {"mean": 0.87, "standard_deviation": 0.51, "sites": 6}, "below_conduction_edge_in_hse06_ev": {"mean": 3.05, "standard_deviation": 0.49, "sites": 6}, "above_valence_edge_by_site_in_hse06_ev": [0.97, 0.47, 1.84, 0.46, 0.74, 0.75], "above_valence_edge_where_all_carriers_are_on_or_beside_the_defect_in_hse06_ev": {"mean": 0.74, "sites": 1}, "above_valence_edge_in_r2scan_ev": {"mean": 0.49, "standard_deviation": 0.49, "sites": 6}, "notes_on_hse06": ["At 5 of the 6 sites a carrier lies mainly on the film's atoms beyond the defect's first neighbours at charge +3, in a trap that the film has anyway or that the defect made."]}, {"charges": "+2/+1", "above_valence_edge_in_hse06_ev": {"mean": 1.64, "standard_deviation": 0.17, "sites": 6}, "below_conduction_edge_in_hse06_ev": {"mean": 2.29, "standard_deviation": 0.2, "sites": 6}, "above_valence_edge_by_site_in_hse06_ev": [1.55, 1.53, 1.41, 1.87, 1.65, 1.81], "above_valence_edge_in_r2scan_ev": {"mean": 1.08, "standard_deviation": 0.12, "sites": 6}}, {"charges": "+1/0", "above_valence_edge_in_hse06_ev": {"mean": 2.89, "standard_deviation": 0.27, "sites": 6}, "below_conduction_edge_in_hse06_ev": {"mean": 1.04, "standard_deviation": 0.28, "sites": 6}, "above_valence_edge_by_site_in_hse06_ev": [2.83, 3.31, 3.04, 2.49, 2.82, 2.84], "above_valence_edge_in_r2scan_ev": {"mean": 2.29, "standard_deviation": 0.3, "sites": 6}}, {"charges": "0/−1", "above_valence_edge_in_hse06_ev": {"mean": 1.97, "standard_deviation": 0.28, "sites": 6}, "below_conduction_edge_in_hse06_ev": {"mean": 1.95, "standard_deviation": 0.31, "sites": 6}, "above_valence_edge_by_site_in_hse06_ev": [1.67, 1.79, 1.73, 2.38, 2.13, 2.14], "above_valence_edge_in_r2scan_ev": {"mean": 1.56, "standard_deviation": 0.3, "sites": 6}}, {"charges": "+3/+1", "above_valence_edge_in_hse06_ev": {"mean": 1.25, "standard_deviation": 0.21, "sites": 6}, "below_conduction_edge_in_hse06_ev": {"mean": 2.67, "standard_deviation": 0.19, "sites": 6}, "above_valence_edge_by_site_in_hse06_ev": [1.26, 1.0, 1.63, 1.16, 1.2, 1.28], "above_valence_edge_where_all_carriers_are_on_or_beside_the_defect_in_hse06_ev": {"mean": 1.2, "sites": 1}, "above_valence_edge_in_r2scan_ev": {"mean": 0.78, "standard_deviation": 0.22, "sites": 6}, "notes_on_hse06": ["At 5 of the 6 sites a carrier lies mainly on the film's atoms beyond the defect's first neighbours at charge +3, in a trap that the film has anyway or that the defect made."]}, {"charges": "+1/−1", "above_valence_edge_in_hse06_ev": {"mean": 2.43, "standard_deviation": 0.1, "sites": 6}, "below_conduction_edge_in_hse06_ev": {"mean": 1.49, "standard_deviation": 0.15, "sites": 6}, "above_valence_edge_by_site_in_hse06_ev": [2.25, 2.55, 2.39, 2.43, 2.47, 2.49], "above_valence_edge_in_r2scan_ev": {"mean": 1.92, "standard_deviation": 0.14, "sites": 6}}], "vertical_levels": [{"from_charge": "+3", "to_charge": "+2", "above_valence_edge_in_hse06_ev": {"mean": 2.35, "sites": 1}, "below_conduction_edge_in_hse06_ev": {"mean": 1.53, "sites": 1}, "above_valence_edge_by_site_in_hse06_ev": [null, null, null, null, 2.35, null], "notes_on_hse06": ["At 5 of the 6 sites there is no value, as a carrier lay away from the defect, the orbital nearest the gap wasn't the defect's, the changed state wasn't found on it, or a calculation failed. The mean leaves such sites out."]}, {"from_charge": "+2", "to_charge": "+1", "above_valence_edge_in_hse06_ev": {"mean": 3.11, "standard_deviation": 0.27, "sites": 6}, "below_conduction_edge_in_hse06_ev": {"mean": 0.81, "standard_deviation": 0.23, "sites": 6}, "above_valence_edge_by_site_in_hse06_ev": [3.51, 2.74, 3.18, 3.02, 2.96, 3.27]}, {"from_charge": "+1", "to_charge": "+2", "above_valence_edge_in_hse06_ev": {"mean": 0.19, "standard_deviation": 0.21, "sites": 5}, "below_conduction_edge_in_hse06_ev": {"mean": 3.72, "standard_deviation": 0.21, "sites": 5}, "above_valence_edge_by_site_in_hse06_ev": [null, 0.06, 0.13, 0.57, 0.07, 0.11], "notes_on_hse06": ["At 1 of the 6 sites there is no value, as a carrier lay away from the defect, the orbital nearest the gap wasn't the defect's, the changed state wasn't found on it, or a calculation failed. The mean leaves such sites out."]}, {"from_charge": "0", "to_charge": "+1", "above_valence_edge_in_hse06_ev": {"mean": 0.56, "standard_deviation": 0.45, "sites": 6}, "below_conduction_edge_in_hse06_ev": {"mean": 3.36, "standard_deviation": 0.46, "sites": 6}, "above_valence_edge_by_site_in_hse06_ev": [0.53, 0.34, -0.07, 0.68, 0.58, 1.3], "notes_on_hse06": ["At 1 of the 6 sites it lies within the valence band."]}, {"from_charge": "0", "to_charge": "−1", "above_valence_edge_in_hse06_ev": {"mean": 3.25, "standard_deviation": 0.49, "sites": 6}, "below_conduction_edge_in_hse06_ev": {"mean": 0.67, "standard_deviation": 0.48, "sites": 6}, "above_valence_edge_by_site_in_hse06_ev": [3.54, 2.75, 2.78, 3.58, 2.92, 3.91], "notes_on_hse06": ["At 1 of the 6 sites it lies within the conduction band."]}, {"from_charge": "−1", "to_charge": "0", "above_valence_edge_in_hse06_ev": {"mean": 0.9, "standard_deviation": 0.33, "sites": 5}, "below_conduction_edge_in_hse06_ev": {"mean": 3.02, "standard_deviation": 0.37, "sites": 5}, "above_valence_edge_by_site_in_hse06_ev": [0.59, null, 0.57, 1.06, 1.34, 0.95], "notes_on_hse06": ["At 1 of the 6 sites there is no value, as a carrier lay away from the defect, the orbital nearest the gap wasn't the defect's, the changed state wasn't found on it, or a calculation failed. The mean leaves such sites out."]}], "u_by_charge_in_hse06_ev": {"+2": {"mean": 0.91, "sites": 1}, "+1": {"mean": 1.25, "standard_deviation": 0.42, "sites": 6}, "0": {"mean": -0.91, "standard_deviation": 0.51, "sites": 6}}, "states_in_hse06": [{"charge": "+3", "sites_by_where_its_carriers_lie": {"some trapped elsewhere in the film": 5, "on or beside the defect": 1}, "sites_where_it_is_the_lowest_of_the_charges_tried_somewhere_in_the_gap": 6, "sites_by_unpaired_electrons": {"0": 5, "2": 1}, "sites_by_element_with_most_spin": {"Cu": 1}, "sites_with_a_hexavalent_Te": 5, "the_guests_spin_and_bonds_are_of": "the 1 of these sites with no carrier elsewhere", "bonds_of_the_added_Cu": {"O": {"mean_number": 3.0, "mean_length_angstrom": 1.97}, "Te": {"mean_number": 1.0, "mean_length_angstrom": 2.68}}, "formation_energy_in_r2scan_ev": {"mean": -2.63, "standard_deviation": 0.39, "sites": 6}}, {"charge": "+2", "sites_by_where_its_carriers_lie": {"on or beside the defect": 6}, "sites_where_it_is_the_lowest_of_the_charges_tried_somewhere_in_the_gap": 5, "sites_by_unpaired_electrons": {"1": 6}, "sites_by_element_with_most_spin": {"Cu": 6}, "spin_on_the_added_Cu_where_the_state_has_unpaired_electrons": {"mean": 0.74, "standard_deviation": 0.02, "sites": 6}, "bonds_of_the_added_Cu": {"O": {"mean_number": 4.0, "mean_length_angstrom": 1.95}, "Te": {"mean_number": 0.2, "mean_length_angstrom": 2.96}}, "formation_energy_in_r2scan_ev": {"mean": -2.14, "standard_deviation": 0.37, "sites": 6}}, {"charge": "+1", "sites_by_where_its_carriers_lie": {"on or beside the defect": 6}, "sites_where_it_is_the_lowest_of_the_charges_tried_somewhere_in_the_gap": 6, "sites_by_unpaired_electrons": {"0": 6}, "bonds_of_the_added_Cu": {"O": {"mean_number": 2.8, "mean_length_angstrom": 2.03}, "Te": {"mean_number": 0.8, "mean_length_angstrom": 2.94}}, "formation_energy_in_r2scan_ev": {"mean": -1.06, "standard_deviation": 0.28, "sites": 6}}, {"charge": "0", "sites_by_where_its_carriers_lie": {"on or beside the defect": 6}, "sites_where_it_is_the_lowest_of_the_charges_tried_somewhere_in_the_gap": 0, "sites_by_unpaired_electrons": {"1": 6}, "sites_by_element_with_most_spin": {"Cu": 4, "Te": 2}, "spin_on_the_added_Cu_where_the_state_has_unpaired_electrons": {"mean": 0.45, "standard_deviation": 0.1, "sites": 6}, "bonds_of_the_added_Cu": {"O": {"mean_number": 2.8, "mean_length_angstrom": 1.95}, "Te": {"mean_number": 0.8, "mean_length_angstrom": 2.59}}, "formation_energy_in_r2scan_ev": {"mean": 1.23, "standard_deviation": 0.46, "sites": 6}}, {"charge": "−1", "sites_by_where_its_carriers_lie": {"on or beside the defect": 6}, "sites_where_it_is_the_lowest_of_the_charges_tried_somewhere_in_the_gap": 6, "sites_by_unpaired_electrons": {"0": 6}, "bonds_of_the_added_Cu": {"O": {"mean_number": 2.2, "mean_length_angstrom": 2.01}, "Te": {"mean_number": 1.2, "mean_length_angstrom": 2.64}}, "formation_energy_in_r2scan_ev": {"mean": 2.79, "standard_deviation": 0.3, "sites": 6}}], "film": {"cells": 6, "atoms_in_a_cell": {"O": 68, "Te": 34}, "atoms_of_all_its_cells_by_number_of_bonds_in_r2scan": {"O": {"1": 22, "2": 363, "3": 23}, "Te": {"3": 36, "4": 129, "5": 39}}, "density_in_r2scan_rvv10_g_per_cm3": 5.56, "static_dielectric_constant_in_r2scan": 26.13, "electronic_dielectric_constant_in_r2scan": 4.64, "gap_in_hse06_ev": 3.92, "gap_in_r2scan_ev": 3.1, "cells_found_to_trap_one_hole_stably_with_nothing_added_in_hse06": "6 of 6", "level_of_that_hole_above_valence_edge_in_hse06_ev": {"mean": 0.71, "standard_deviation": 0.07, "sites": 6}, "cells_found_to_trap_one_electron_stably_with_nothing_added_in_hse06": "6 of 6", "level_of_that_electron_above_valence_edge_in_hse06_ev": {"mean": 3.03, "standard_deviation": 0.13, "sites": 6}}, "run_times": ["a batch of r²SCAN relaxations in our DFT code, 244 runs (102 to 103 atoms): 14 to 1,035 s each on 16 vCPUs (AMD EPYC, Intel Xeon).", "a batch of HSE06 relaxations in our DFT code, 53 runs (102 to 103 atoms): 69 to 840 s each on 16 vCPUs (AMD EPYC, Intel Xeon).", "a batch of HSE06 single points in our DFT code, 6 runs (103 atoms): 262 to 459 s each on 16 vCPUs (AMD EPYC)."]}